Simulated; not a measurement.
{"formula": "Li3Ni3MnO8", "space_group": "P-1", "property": "magnetic ground state among collinear orders", "method": {"name": "r²SCAN+U (U = 2.4 eV on Ni and 1.7 eV on Mn)", "program": "dft", "known_error": "On oxides and halides with a U in our tests, it told rightly whether a magnet has a net moment or is an antiferromagnet in 158 of 184, missed measured ordered moments by 0.3 μB on average, and gave an order to 10 of 11 that really have none. Its competing phases and elements may have used any of our builds. Put on one zero, their energies agreed within 0.13 meV per atom in nine of ten, but about one magnetic run in fifty ended in another state."}, "notes": ["The moments are spins alone, and a site's is that within a sphere whose radius is about 0.4 of its atom's shortest bond.", "A label such as Ni1 counts that element's sites, in the structure's order.", "In our tests on oxides, the gap in r²SCAN with a U missed measured ones by 0.5 eV on average, and was about as often too wide as too narrow.", "With a U, an order of the d orbitals can distort a crystal far more than it really does."], "caution": "Some of these results are doubtful; see the notes after them.", "structure": {"cell": {"a": 5.647, "b": 5.733, "c": 5.772, "alpha": 60.56, "beta": 60.8, "gamma": 89.98}, "sites": [["Li", "1a", 0, 0, 0], ["Li", "1b", 0, 0, 0.5], ["Li", "1d", 0.5, 0, 0], ["Ni", "1c", 0, 0.5, 0], ["Ni", "1e", 0.5, 0.5, 0], ["Ni", "1g", 0, 0.5, 0.5], ["Mn", "1h", 0.5, 0.5, 0.5], ["O", "2i", 0.2081, 0.7048, 0.0534], ["O", "2i", 0.2472, 0.2821, 0.4951], ["O", "2i", 0.2512, 0.7271, 0.4867], ["O", "2i", 0.2555, 0.2835, 0.9598]], "relaxed_in": "r²SCAN+U (U = 2.4 eV on Ni and 1.7 eV on Mn)", "starting_structure": "a calculated one from the Materials Project"}, "values": {"magnetic_order": "antiferromagnetic", "kind_of_order_is_decided_in_this_method": true, "net_moment_μB_per_formula_unit": 0.0, "site_moments_μB": {"Ni1": [1.01, -1.01], "Ni2": [1.66, -1.66], "Mn": [2.65, -2.65], "O1": [0.1, -0.1, 0.0], "O4": [0.09, -0.09, 0.0], "O2": [0.07, -0.07, 0.04, -0.04], "O3": [0.07, -0.07]}, "list_of_orders_from_another_structure_or_filling": [{"order": "parallel spins", "energy_meV_per_magnetic_atom": 0}, {"order": "spins opposed in none of the Ni–Ni pairs at 2.82 Å, all of the Mn–Ni pairs at 2.89 Å, all at 5.01 Å and none of the Ni–Ni pairs at 5.04 Å", "energy_meV_per_magnetic_atom": 6.9}, {"order": "spins opposed in none of the Ni–Ni pairs at 2.82 Å, none of the Mn–Ni pairs at 2.89 Å, all at 5.01 Å and none of the Ni–Ni pairs at 5.04 Å", "energy_meV_per_magnetic_atom": 12.1}, {"order": "spins opposed in all of the Ni–Ni pairs at 2.82 Å, half of the Mn–Ni pairs at 2.89 Å, half at 5.01 Å and all of the Ni–Ni pairs at 5.04 Å", "energy_meV_per_magnetic_atom": 16.7}, {"order": "the ground state's order (spins opposed in half of the Ni–Ni pairs at 2.82 Å, 1/4 of the Mn–Ni pairs at 2.89 Å, 1/4 at 5.01 Å and half of the Ni–Ni pairs at 5.04 Å)", "energy_meV_per_magnetic_atom": 28}]}, "ground_state": {"method": "r²SCAN+U", "program": "dft", "energy_above_hull_meV_per_atom": 28}, "notes_on_the_results": {"notes": ["By their coarse meshes of k-points, the list's energies can be several meV off.", "The runs in the list of orders had another structure, spin state or filling of the orbitals than the ground state, so their energies don't measure the coupling of its spins.", "The crystal's relaxation began in space group C2/m with 15 atoms in the primitive cell, and didn't keep that symmetry.", "Spins are opposed in all of the Ni1–Ni2 pairs at 2.82 Å and in none at 2.83 Å. The spins form (101) layers 2.3 Å apart, two up and two down.", "This is the lowest state found from 18 collinear starts. The list's distances and energies, per magnetic atom, are from rougher runs with fewer k-points, on the structure to which parallel spins first relaxed. With the two compared states relaxed and with the full k-points, this state lies 4.0 meV per magnetic atom below parallel spins. The list leaves out further states, from +17.9 up. The atoms that count as magnetic here are 2/3 of the Ni and all of the Mn.", "This order ends lower than in the list, after a relaxation that shifts atoms by up to 0.09 Å.", "Parallel spins gain 22 meV per magnetic atom by a distortion that changes the crystal's symmetry, to which an opposed order led, and the comparison allows for that.", "The electrons with a U may settle in several states, and this is the lowest that a search found in this cell. The orbitals with a U have less symmetry than the starting structure, and the atoms were free to follow."]}}